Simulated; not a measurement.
{"formula": "Ta2Ni3S8", "space_group": "Pbam", "property": "point defect", "of": {"defect": "interstitial Ta"}, "method": {"name": "r²SCAN supercell at one k-point, searched from several starting structures in PBEsol, corrected for its size, and set against HSE06's band edges", "program": "VASP 6.6.1, with our DFT code for the band edges and the permittivity, and pydefect 0.10.1 for the correction"}, "notes": ["Charges from +5 to −1 were calculated, in a supercell of 78 atoms whose images lie 10.0 Å apart. There, at one mean-value k-point, away from Γ, VASP relaxed 24 defect structures with PBEsol, and then, with r²SCAN, the best at each charge that the defect held. A relaxation stops, often at its first step in the second functional, once it is predicted to gain under 4 meV more in the first or 8 meV in the second, and that gain is counted. One that runs out of steps may have up to 50 meV left. The size correction (after Kumagai and Oba) uses a static permittivity of 12.1 to 17.7 by axis.", "Each charge's spin was chosen at a k-point that splits degenerate levels, and in PBEsol unless another came close there, so a higher one may be the true one. Only its likeliest places were calculated, so a lower one may have been missed. Only the nearest neighbours are listed, so longer bonds may be left out."], "caution": "Some of these results are doubtful; see the notes after them.", "structure": {"cell": {"a": 10.36, "b": 14.264, "c": 3.327}, "sites": [["Ni", "2a", 0, 0, 0], ["Ni", "4g", 0.1484, 0.2681, 0], ["Ta", "4h", 0.1888, 0.8742, 0.5], ["S", "4g", 0.015, 0.8455, 0], ["S", "4g", 0.2122, -0.0002, 0], ["S", "4h", 0.0788, 0.3604, 0.5], ["S", "4h", 0.2321, 0.7086, 0.5]], "relaxed_in": "r²SCAN", "starting_structure": "a measured one from the Crystallography Open Database"}, "values": {"host_band_gap_eV": 1.09, "stable_charges": [3, 2, 1, 0], "further_charges_may_be_stable": true, "transition_levels": [{"charges": "+3/+2", "above_valence_band_eV": 0.41, "below_conduction_band_eV": 0.67}, {"charges": "+2/+1", "above_valence_band_eV": 0.75, "below_conduction_band_eV": 0.33}, {"charges": "+1/0", "above_valence_band_eV": null, "below_conduction_band_eV": null}], "formation_energy_with_fermi_level_at_valence_band_top_eV": {"+3": 0.56, "+2": 0.98, "+1": 1.73, "0": null}, "formation_energy_with_fermi_level_in_mid_gap_eV": 2.06, "growth_for_these_energies": {"favours_the_defect": "most", "chemical_potentials_from_elements_at_0_K_eV": {"Ta": -2.19}, "in_equilibrium_with": ["solid Ta₂NiS₅ from the Materials Project", "solid Ni₃S₂ from the Materials Project"]}, "opposite_growth": {"chemical_potentials_from_elements_at_0_K_eV": {"Ta": -3.71}, "in_equilibrium_with": ["solid NiS₂ from the Materials Project", "solid TaS₃"], "adds_to_formation_energy_eV": 1.52}, "unpaired_electrons": {"+3": 2, "+2": 3, "+1": null}, "capture_of_a_carrier": {"charge_before": 3, "captures": "electron", "zero_phonon_line_eV": 0.67, "relaxation_energy_eV": 0.09, "mean_phonon_energy_meV": 20, "huang_rhys_factor": 4.4, "classical_barrier_to_nonradiative_capture_eV": 0.98, "emission_peak_if_radiative_eV": 0.59, "emission_width_at_300_K_eV": 0.16}}, "ground_state": {"method": "r²SCAN", "program": "our DFT code", "energy_above_hull_meV_per_atom": 0, "magnetic_order": "none"}, "notes_on_the_results": {"notes": ["Aligned by the mean electrostatic potential, HSE06's valence-band top lies 0.41 eV below r²SCAN's, and its conduction-band bottom 0.04 eV below r²SCAN's, whose gap is 0.72 eV with the supercell's settings. These values leave out spin–orbit coupling, which hardly changes the ground state's gap. Unless it is said below, a deep level stays put while those edges move, so its depth changes by that edge's shift.", "The level (+1/0) isn't given: a further electron may well be held like the one before it, but this method can't show how deeply. It isn't known whether the defect can turn negative. At a charge of +1 the electron has a wide orbital made of the band's own states, so that electron's energy is counted from the conduction-band bottom, and moves with it from r²SCAN to HSE06.", "At a charge of +3, with two unpaired electrons and 58% of the atoms' spin on one Ta and one Ni, it has 5 S at 2.41 to 2.46 Å. At a charge of +2, with three unpaired electrons and 49% of the atoms' spin on one Ta and one Ni, it has 5 S at 2.42 to 2.45 Å and 1 Ni at 2.94 Å. At a charge of +1, with two unpaired electrons and 65% of the atoms' spin on one Ta and three Ni, it has 5 S at 2.37 to 2.47 Å.", "From its element at 0 K, whatever else that would form, it costs 2.19 eV less.", "At a charge of +3 the defect can capture an electron from the conduction-band bottom, which frees 0.67 eV. The atoms then move, by 2.2 amu^½ Å in mass-weighted distance, and give 0.09 eV to phonons, so the emission peaks at 0.59 eV. By the forces that set off that motion, the phonons' mean energy is 20 meV, and so the Huang–Rhys factor is 4.4. That makes the band 0.10 eV wide at half its height in the cold, and 0.16 eV at 300 K. The two states' parabolas cross 0.98 eV up, which is the classical barrier to capture without light. Any error in HSE06's gap passes into these energies. Stiff modes rule the phonons' mean energy, so the Huang–Rhys factor is a lower bound. This isn't the light of a transition within Ta's own d or f shells, which wasn't calculated. In our tests in GaN, this method's emission peaks were 0.15 to 0.9 eV too low.", "Where Ta has a partly filled d or f shell, its levels are less sure, since r²SCAN misplaces such a shell. The spin isn't settled, since with four unpaired electrons the charge of +1 lies only about 0.03 eV higher than with two. This method has missed carriers that trap themselves on low-spin Co in its oxides, so it may miss one on Ni here, and a level near a band edge may in truth be deeper.", "These further numbers aren't settled. By r²SCAN's own states, at +5, +4, +3, +2, +1, 0 and −1, (+1/0) lies 0.29 eV inside the conduction band. A carrier in a wide orbital is counted from its band edge there, and moves with it from r²SCAN to HSE06. The energy of so spread an electron depends on the cell. At its one k-point, the perfect crystal's lowest empty level lies 0.21 eV above the conduction-band bottom.", "These numbers aren't settled, and are only for information. With the Fermi level at the valence-band top, the formation energy came out at 1.43 eV at a charge of +5, 0.89 eV at +4 and 2.77 eV or less at 0. A bound isn't a run's energy, but that of the next charge with a weakly bound carrier added.", "With the Fermi level at the valence-band top, the formation energy is 4.26 eV at a charge of −1. By these runs that charge is never stable, and in a larger cell the defect may not keep it.", "The remaining notes are on the crystal's structure and ground state.", "At its size, the gap in r²SCAN is typically 20 to 40% too narrow, by our tests, and can be under half the real one."], "on_the_method": {"known_error": "This sort of defect wasn't checked systematically, but donors' levels deeper than 0.1 eV were 0.4 eV from measured ones on average, and anion vacancies' 0.6 eV; formation energies were 0.5 eV off for Schottky and Frenkel pairs, nearly all in halides, and a like calculation of neutral oxygen vacancies was 0.8 eV off."}}, "run_times": {"this_property": ["Our DFT code, HSE06 single point with band energies (26 atoms, 32 k-points, bands at 6 k-points): 5.5 min on 32 vCPUs (AMD EPYC).", "Our DFT code, HSE06 single point (26 atoms, 32 k-points): 3.2 min on 32 vCPUs (AMD EPYC).", "Our DFT code, r²SCAN single point with band energies (26 atoms, 40 k-points, bands at 4 k-points): 34 s on 4 vCPUs (AMD EPYC).", "Our DFT code, r²SCAN DFPT Γ-point phonons, permittivity and Born charges with their ground state (26 atoms, 60 k-points, 144-point k-mesh for the density and further k-points of its own for the field's response): 17 s on one H100 GPU.", "pydefect, finite-size charge corrections, 30 runs: 2 to 3 s each on 4 vCPUs (AMD EPYC), summing to 77 s.", "Its runs, timed or not, include those on the perfect crystal, and any on an element, but not those behind its hull of competing phases."]}}